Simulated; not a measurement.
{"film": "amorphous In–Ga–Zn oxide (In:Ga:Zn = 1:1:4)", "defect": "one added H", "method": "Plane-wave PAW DFT in VASP 6.6.1, with the potentials In_d, Ga_d_GW, Zn, O and H, at 450 eV, in a periodic amorphous cell of about 72 metal atoms, made self-consistent at the one k-point (¼, ¼, ¼). Each run begins with a rough one in PBEsol, which in a charged cell gives a BRMIX warning, as it starts from neutral atoms. Every run is a single point at a structure that r²SCAN relaxed in our DFT code, in a cell that a learned potential had quenched. A defect's structure is a minimum from a search about one site. It needn't be the lowest there, nor its charge the stable one. The cell has one defect for about 100 O, and a uniform background cancels any charge. Its O are matched to the perfect film's by the least movement, which also names any vacant site, and a distance from the defect is from the nearest of that site and its H. r²SCAN and LAK are meta-GGAs, and HSE06 is a screened hybrid. A shift is a core electron's binding energy, as XPS sees it, less its element's mean in the perfect cell. An initial-state shift has no hole, and is that of the depth of r²SCAN's 1s level, for the metals too. A shift with the hole comes from the cost in total energy of taking an electron from one atom's O 1s, In 3d, Ga 2p or Zn 2p shell and out of the cell, while the valence electrons relax, without spin, and the atoms and the other core electrons are held. That cost less the 1s level's depth is set against its mean over eight O, or two atoms of that metal, drawn at random from the perfect cell, and the difference is added to the initial-state shift. A defect's cell is aligned with the perfect one on the levels of the half of the atoms that lie furthest from the defect. The atoms described are any hydroxyl's O, the nearest metal to any H on metal and, where electrons are trapped, the nearby metal or pair of metals whose spheres gain most s electrons in r²SCAN. Beside an H, those must also match the metals that hold the electrons in our DFT code. If that leaves no O or no metal, the most changed one is added, which is that within 4 Å whose 1s level the defect moves most, up or down. In, Ga and Zn count as bonded to O within 2.65, 2.35 and 2.5 Å, and to H within 2.45, 2.2 and 2.25, and H to O within 1.3.", "film's_making": "The film is modelled by 6 cubic, periodic and stoichiometric cells of 156 atoms, with no surface and no hydrogen of their own. A learned potential cooled each from a melt, at 10 K/ps from 1,900 to 700 K, at no pressure. 2 more of this film's cells were dropped for beginning to crystallise. r²SCAN relaxed the cells to zero pressure, though a cube keeps a shear stress of about 1 GPa, and aged them: it put a vacancy (neutral, and +2) or a proton at each O, or a hydride beside each metal atom, relaxed, undid that and relaxed again, and kept any form that was over 0.04 eV lower with no O–O or metal–metal bond. A wider search can still find lower ones. A sputtered or ALD film isn't made so, and its structure may differ.", "known_errors": "An initial-state shift can have the wrong sign beside a defect: in our first 450 or so defects, r²SCAN's hole added 0.4 to 1.0 eV at a hydroxyl, and took 0.3 to 1.0 eV from a metal with trapped electrons, 0.2 ± 0.1 from a hydride's metal and 0.1 ± 0.2 from an O beside a vacancy. Beside a charged defect that was alone, with no free carriers, the shifts would be roughly 0.2 eV higher for each positive charge and lower for each negative one, which can be 100% of them, and that isn't added. The few drawn atoms leave the zero of the shifts with a hole unsure by about 0.04 eV, or 8% of a shift of 0.5 eV. In five defects' cells, a cutoff of 600 eV or four k-points moved r²SCAN's shifts by at most 0.01 eV, or 2% of their mean size. Between gases, such shifts were within about 5% of those of PySCF with all electrons, though each metal had only two or three gases. No larger cell was tried, and no second code has repeated a film.", "lab_check": "Against hydroxyls' measured O 1s shifts in eight crystalline hydroxides and oxyhydroxides, r²SCAN's were 14% (0.16 eV) off on average, mostly too small, which passes our bar of 25%. LAK's and HSE06's were 12% off. In amorphous InGaZnO₄, ZnGa₂O₄ and ZnAl₂O₄, seven separations of O 1s from a metal's line, less the same in that metal's own oxide, were 92% (0.23 eV) off in r²SCAN, which misses that bar, though the sources themselves scatter by 0.1 to 0.3 eV. The shifts of metal–metal bonds in GaSe and InSe had the right sign and were 33% too small, but are too few for a test. No shift at a vacancy or a hydride was checked.", "series": "XPS shifts: added H atoms in amorphous In–Ga–Zn oxide (In:Ga:Zn = 1:1:4)", "cell": {"name": "cell 6, site 108", "atoms_with_no_defect": "In12 Ga12 Zn48 O84", "side_Å": 12.51, "film's_density_g/cm³": 5.7}, "charge": "−1", "hydrogen_is": "a hydroxyl", "atoms_within_4_Å_of_the_defect_or_described_below,_by_their_numbers_in_this_cell,_xyz_in_Å": "H 156: 0.00 0.00 0.00; O 101: 0.18 0.96 0.18; O 152: -0.02 -1.90 0.11; Ga 23: 0.33 2.13 -1.34; Zn 64: 1.72 0.90 1.72; Zn 29: -1.06 1.72 1.70; O 108: -1.79 -0.26 2.11; O 85: -1.86 -0.75 -1.94; Zn 28: -0.62 -2.22 -1.68; Ga 16: 1.38 -2.23 1.25; O 153: 2.53 -0.79 1.25; Zn 45: -1.40 -2.16 1.51; O 81: 0.68 1.29 -2.92; In 9: -3.17 -0.78 -0.26; O 76: 0.35 1.24 3.08; Zn 46: 1.75 -0.37 -2.89; O 112: 0.30 -2.10 2.77; O 95: 1.81 3.13 -0.84; O 140: -1.09 3.26 -1.41; O 145: 0.55 -2.00 -3.17; O 89: 3.34 0.14 -1.79; O 75: -0.24 3.64 1.41", "about_this_form": ["In r²SCAN this form's highest filled level lies over the conduction edge or within 0.3 eV of it, so in a larger cell the band may take its electrons.", "Its H is bonded as at charge +1, and metals nearby trap the two further electrons. Except in Ga-rich films with no In, such forms nearly always lie over their site's form at +1 in HSE06, even with the Fermi level at the conduction edge."], "atoms": [{"line": "O 1s of atom 101", "is": "a hydroxyl's O", "neighbours_(and_how_many_O_each_metal_has)": "Ga at 1.92 Å (4 O), Zn at 2.11 Å (5 O), Zn at 2.19 Å (4 O); H at 0.987 Å", "from_the_defect_Å": 0.99, "in_the_perfect_film": "Ga at 1.90 Å (4 O), Zn at 2.03 Å (4 O), Zn at 2.14 Å (4 O), In at 2.17 Å (4 O)", "moved_from_there_Å": 0.35, "initial-state_shift_in_r²SCAN_eV": 1.06, "of_which_the_change_from_the_perfect_film_eV": 0.59, "shift_with_the_hole_eV": {"r²SCAN": 1.69, "LAK": 1.8, "HSE06": 1.69}}, {"line": "In 3d of atom 9", "is": "a metal with a share of the trapped electrons", "neighbours": "O at 2.08 and 2.13 Å; nearest metal Zn at 2.86 Å", "from_the_defect_Å": 3.28, "in_the_perfect_film": "O at 2.01, 2.05, 2.07 and 2.17 Å; nearest metal Zn at 2.96 Å", "moved_from_there_Å": 1.43, "s_electrons_gained_in_r²SCAN": 0.28, "initial-state_shift_in_r²SCAN_eV": -0.06, "of_which_the_change_from_the_perfect_film_eV": -0.11, "shift_with_the_hole_eV": {"r²SCAN": -0.7, "LAK": -0.73, "HSE06": -0.74}}], "other_atoms_within_4_Å": {"columns": "the atom (and its neighbours), its distance from the defect in Å, its initial-state shift in r²SCAN, and the change in that from the perfect film, in eV", "rows": ["O 152 (GaZn2) 1.90 -0.26 0.22", "Ga 23 (4 O) 2.54 -0.19 0.16", "Zn 64 (4 O) 2.60 0.40 0.01", "Zn 29 (5 O, was 4 O) 2.64 -0.20 -0.23", "O 108 (InZn3, was InZn2) 2.78 -0.19 -0.14", "O 85 (InGaZn) 2.79 -0.64 -0.42", "Zn 28 (4 O) 2.85 -0.52 -0.05", "Ga 16 (4 O) 2.90 0.14 0.09", "O 153 (InGaZn) 2.93 0.40 0.07", "Zn 45 (4 O) 2.98 0.51 0.35", "O 81 (GaZn2) 3.26 -0.25 -0.01", "O 76 (In2Zn2) 3.34 0.02 -0.42", "Zn 46 (4 O) 3.40 -0.08 -0.04", "O 112 (InGa2Zn) 3.49 0.06 -0.20", "O 95 (InGaZn) 3.71 -0.30 -0.02", "O 140 (GaZn2) 3.72 -0.32 -0.01", "O 145 (GaZn2, was GaZn3) 3.79 -0.20 -0.12", "O 89 (In2Zn2) 3.79 0.13 0.02", "O 75 (Zn4) 3.91 -0.38 -0.16"]}, "initial-state_shifts_in_r²SCAN_of_the_cell's_83_O_other_than_a_hydroxyl's": {"mean_change_from_the_perfect_film_of_the_12_within_4_Å_eV": -0.1, "greatest_eV": {"here": 0.63, "at_the_same_sites_in_the_perfect_film": 0.64}, "number_over_+0.8_eV": {"here": 0, "at_the_same_sites_in_the_perfect_film": 0}}, "rough_addition_to_the_shifts_beside_the_defect_if_it_were_alone,_with_no_background_or_free_carriers,_as_a_point_charge_in_the_film's_calculated_static_permittivity_eV": -0.22, "mean_seconds_for_one_hole_on_16_vCPUs,_with_the_last_two_starting_from_r²SCAN's_orbitals": {"the start in PBEsol": 218, "r²SCAN": 330, "LAK": 429, "HSE06": 2324}, "run_times": ["r²SCAN ground state, with core levels and field gradients, in VASP, 2 runs (156 to 157 atoms): 728 to 874 s each on 16 vCPUs (Intel Xeon).", "single points with a core hole in r²SCAN, then LAK, then HSE06, in VASP, 2 runs (157 atoms): 3,240 to 3,368 s each on 16 vCPUs (AMD EPYC).", "LAK ground state, with core levels and field gradients, in VASP (157 atoms): 609 s on 16 vCPUs (AMD EPYC).", "HSE06 ground state, with core levels and field gradients, in VASP (157 atoms): 3,537 s on 16 vCPUs (AMD EPYC)."]}